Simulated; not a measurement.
{"formula": "Cd(BF4)2", "space_group": "C2/c", "property": "band gap", "method": {"name": "HSE06, without phonons or spin–orbit coupling, but for the values that name the coupling", "program": "dft"}, "caution": "The crystal's structure or ground state is in some doubt; see the notes after the results.", "values": {"band_gap_eV": 8.24, "gap_type": "direct", "valence_top_at": "Γ", "conduction_bottom_at": "Γ", "least_direct_gap_eV": 8.24, "band_gap_with_spin_orbit_eV": 8.24}, "structure": {"cell": {"a": 8.963, "b": 6.655, "c": 9.565, "beta": 103.1}, "sites": [["Cd", "4e", 0, 0.1687, 0.25], ["B", "8f", 0.2084, 0.0127, 0.5887], ["F", "8f", 0.1107, 0.1234, 0.6542], ["F", "8f", 0.1381, 0.452, 0.3456], ["F", "8f", 0.1713, 0.1911, 0.1051], ["F", "8f", 0.1839, 0.0606, 0.4423]], "relaxed_in": "r²SCAN", "starting_structure": "a calculated one from the Alexandria database"}, "ground_state": {"method": "r²SCAN", "program": "dft", "energy_above_hull_meV_per_atom": 20, "band_gap_eV": 6.72, "magnetic_order": "none"}, "notes_on_the_results": {"notes": ["Spin–orbit coupling doesn't change the gap in r²SCAN on this structure, and so is taken not to change HSE06's.", "The remaining notes are on the crystal's structure and ground state.", "The crystal's relaxation moved far from the starting structure.", "The crystal lies 20 meV per atom above another structure of this formula, one from the Materials Project in space group Pbca."], "on_the_method": {"known_error": "In our tests on 19 halides to which it gave over 6 eV, HSE06 was 2 eV narrower than the measured gap on average."}}, "run_times": {"this_property": ["HSE06 single point with band energies (22 atoms, 30 k-points, bands at 6 k-points): 14 s on 16 vCPUs (AMD EPYC).", "r²SCAN+SOC single point with band energies (22 atoms, 36 k-points, with a search for the band edges over many further k-points): 11 s on 16 vCPUs (AMD EPYC).", "Together these used 6.7 vCPU-minutes.", "Of these, the runs added for a study of the band edges with spin–orbit coupling (methods run: r²SCAN+SOC) used 2.9 vCPU-minutes.", "A calculation may also rest on runs that weren't added for it."]}}